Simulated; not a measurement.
{"formula": "Cu2SnS3", "space_group": "Fdd2", "property": "electric field gradients and quadrupole couplings", "method": {"name": "r²SCAN", "program": "dft", "known_error": "In our tests on 74 crystals, 83 quadrupole couplings of various elements lay typically 10% from the measured ones, and within 25% four times in five, though small ones can be far off."}, "notes": ["The gradients are for atoms at rest. Vzz is the tensor's principal value of largest size. A coupling is the size of eQVzz/h, for the isotope's tabulated quadrupole moment Q (Stone, IAEA, INDC(NDS)-0833, 2021). A site's number counts its element's sites in the structure's order.", "Spin–orbit coupling is left out, which can move the gradients at and beside Sn. In our tests it moved some heavy elements' by next to nothing, and Bi's in Bi₂Se₃ by over half.", "The remaining notes are on the crystal's structure and ground state.", "r²SCAN puts Cu's and Ag's filled d levels too high, so such a compound's gap is typically 0.6 to 1.1 eV too narrow, and can close."], "caution": "Some of these results are doubtful; see the notes after them.", "structure": {"cell": {"a": 7.661, "b": 23.008, "c": 10.879}, "sites": [["Cu", "8a", 0, 0, 0], ["Cu", "8a", 0, 0, 0.4944], ["Cu", "16b", 0.0063, 0.1666, 0.4924], ["Sn", "16b", 0.0166, 0.3289, 0.4946], ["S", "16b", 0.0023, 0.2548, 0.8626], ["S", "16b", 0.0107, 0.0795, 0.8681], ["S", "16b", 0.0157, 0.4168, 0.8791]], "relaxed_in": "r²SCAN", "starting_structure": "a calculated one from the Alexandria database"}, "values": {"sites": {"Cu1": {"Vzz_1e21_V_per_m2": 3.06, "asymmetry": 0.86, "Vzz_axis": "along b", "isotope": "63Cu", "quadrupole_coupling_size_MHz": 16.3, "highest_NQR_line_MHz": 9.09}, "Cu2": {"Vzz_1e21_V_per_m2": -1.09, "asymmetry": 0.12, "Vzz_axis": "along c", "isotope": "63Cu", "quadrupole_coupling_size_MHz": 5.82, "highest_NQR_line_MHz": 2.92}, "Cu3": {"Vzz_1e21_V_per_m2": 3.62, "asymmetry": 0.11, "Vzz_axis": "towards a neighbouring S", "isotope": "63Cu", "quadrupole_coupling_size_MHz": 19.2, "highest_NQR_line_MHz": 9.64}, "Sn": {"Vzz_1e21_V_per_m2": -11.3, "asymmetry": 0.64}, "S1": {"Vzz_1e21_V_per_m2": 13.1, "asymmetry": 0.09, "isotope": "33S", "quadrupole_coupling_size_MHz": 22.0, "highest_NQR_line_MHz": 11.0}, "S2": {"Vzz_1e21_V_per_m2": -9.72, "asymmetry": 0.52, "isotope": "33S", "quadrupole_coupling_size_MHz": 16.3, "highest_NQR_line_MHz": 8.52}, "S3": {"Vzz_1e21_V_per_m2": 12.9, "asymmetry": 0.03, "isotope": "33S", "quadrupole_coupling_size_MHz": 21.6, "highest_NQR_line_MHz": 10.8}}}, "ground_state": {"method": "r²SCAN", "program": "dft", "energy_above_hull_meV_per_atom": 21, "magnetic_order": "none"}, "notes_on_the_results": {"notes": ["By Löwdin's projections, Cu1's d orbitals hold 9.78 electrons, and dxy + dx²−y² − (dxz + dyz)/2 − dz² is +0.01, with z along the axis of Vzz; Cu2's d orbitals hold 9.78 electrons, and dxy + dx²−y² − (dxz + dyz)/2 − dz² is −0.03, with z along the axis of Vzz; Cu3's d orbitals hold 9.78 electrons, and dxy + dx²−y² − (dxz + dyz)/2 − dz² is +0.02, with z along the axis of Vzz. These counts move charge from anions to cations, so they compare only between sites with like neighbours, and to about 0.03 electron. A positive imbalance makes Vzz more positive, but uneven p orbitals, which aren't counted, often outweigh it.", "At Sn, S1, S2 and S3, a coarser mesh of k-points may change the gradient by up to a quarter, or by 0.04 × 10²¹ V/m² where it is small.", "Where the asymmetry is near 1, Vzz's sign and axis say little."]}, "run_times": {"this_property": ["r²SCAN single point with electric field gradients, 2 runs (24 atoms): 34 s (189 k-points) and 63 s (384 k-points) on 16 vCPUs (AMD EPYC).", "r²SCAN single point (24 atoms, 189 k-points): 51 s on 16 vCPUs (AMD EPYC).", "Together these used 39 vCPU-minutes."]}}